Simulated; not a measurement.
{"formula": "GaPSe2S2", "space_group": "C2", "property": "spontaneous polarisation and its reversal", "method": {"name": "r²SCAN+rVV10, with a search for a non-polar structure from which the Berry phase could be followed, at 0 K", "program": "The DFT code, with our own scripts for that search", "known_error": "In our tests on eight crystals a second program repeated the reference's energy within about 4 meV per atom, but those references all had sound paths to their crystals, and lay less than 200 meV per atom above them."}, "notes": ["The reference was relaxed with its symmetry held, and is given with its own axes, origin and order of sites.", "The search went on to far references, which take a large shear, or a shift of over 1.2 Å for some atom or 0.56 Å as a root mean square.", "Of four far references that were found, DFT was given only the two that a learned potential, PET-OMat, chose after relaxing each itself. No value here is the potential's.", "References were sought only in the crystal's primitive cell. An antipolar order that needs a larger cell wasn't tried, and could lie far lower, even below the crystal.", "The remaining notes are on the crystal's structure and ground state.", "The gap in r²SCAN+rVV10 is typically 20 to 30% too narrow, by our tests."], "caution": "Some of these results are doubtful; see the notes after them.", "values": {"spontaneous_polarisation_μC_per_cm2": null, "switching_barrier_upper_bound_meV_per_atom": null, "polar_well_depth_upper_bound_meV_per_atom": null, "ideal_switching_field_upper_bound_MV_per_cm": null, "reference_energy_above_the_crystal_meV_per_atom": 460, "reference_structure": {"space_group": "I-4m2", "cell": {"a": 5.05, "c": 9.686}, "sites": [["Ga", "2a", 0, 0, 0], ["P", "2c", 0, 0.5, 0.25], ["Se", "4e", 0, 0, 0.2471], ["S", "4f", 0, 0.5, 0.0246]]}}, "structure": {"cell": {"a": 7.932, "b": 9.078, "c": 5.547, "beta": 133.96}, "sites": [["Ga", "2a", 0, 0, 0], ["P", "2b", 0, 0.2433, 0.5], ["Se", "4c", 0.2234, 0.3724, 0.474], ["S", "4c", 0.2223, 0.1263, 0.9402]], "relaxed_in": "r²SCAN+rVV10", "starting_structure": "a calculated one from the Open Quantum Materials Database"}, "ground_state": {"method": "r²SCAN+rVV10", "program": "dft", "energy_above_hull_meV_per_atom": 2, "magnetic_order": "none"}, "notes_on_the_results": {"notes": ["No polarisation or barrier is given. The reference is a non-polar structure halfway to the reversed crystal, but it has no gap, or one under 0.15 eV, in r²SCAN+rVV10 (whose gaps are usually too narrow). Each atom is taken straight to a nearby place of its kind in the reversed copy, so routes on which a group turns far, and most on which layers slide, aren't tried.", "The reference lies so high that it says little of how firmly the crystal is polar, and no depth is given for the polar well.", "A far one, in space group I-4m2, lies 518 meV per atom above the crystal. It gives no polarisation, since it has no gap, or one under 0.15 eV, in r²SCAN+rVV10 (whose gaps are usually too narrow).", "A far one, in space group C2/m, lies 531 meV per atom above the crystal. It gives no polarisation, since it has no gap, or one under 0.15 eV, in r²SCAN+rVV10 (whose gaps are usually too narrow)."]}, "run_times": {"this_property": ["r²SCAN+rVV10 relaxation, 4 runs (6 atoms): from 25 s (4×4×4 k-mesh, 13 steps) to 44 s (4×4×4 k-mesh, 23 steps) on 4 vCPUs (Intel Xeon), summing to 2.2 min.", "r²SCAN+rVV10 relaxation, 4 runs (6 atoms): from 15 s (7×7×7 k-mesh, 7 steps) to 49 s (320 k-points, 15 steps) on 16 vCPUs (Intel Xeon), summing to 1.9 min.", "The learned potential PET-OMat, screening of polarisation-switching paths (6 atoms, 4 paths): 11 s on 4 vCPUs (Intel Xeon).", "r²SCAN+rVV10 single point (6 atoms, 800 k-points): 15 s on 16 vCPUs (Intel Xeon).", "r²SCAN+rVV10 single point (6 atoms, 800 k-points): 21 s on 4 vCPUs (Intel Xeon).", "Together these used 44 vCPU-minutes."]}}